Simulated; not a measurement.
{"material": "Pd₂Si on 3C-SiC(001)", "family": "contacts to silicon carbide", "design": {"semiconductor": "3C-SiC", "face": "(001)", "contact": "Pd2Si"}, "name": "Pd₂Si on 3C-SiC(001)", "semiconductor": "3C-SiC", "semiconductor_face": "(001)", "contact": "Pd2Si", "contact_structure": "Fe₂P type", "contact_space_group": "P-62m", "spin": "none, so any magnetic order is left out", "terminating_element": null, "segregated_element": null, "method": "Periodic cells of alternating semiconductor and contact, each with two interfaces and its own orientation of the contact, which takes the strain. The learned potential PET-MAD chose each cell's endings and arrangement. Our DFT code then relaxed all but the semiconductor's middle in r²SCAN (PAW, 480 eV). A barrier joins r²SCAN's Fermi level to the bulk's HSE06 band edges through the electrostatic potential in that middle, with spin–orbit coupling in the valence edge. It and the interface energy are means of the cell's two interfaces. The interface energy is against the bulk semiconductor and the strained contact, whose strain energy is the learned potential's, at the chemical potentials given, which are in the middle of any range that is left free, and against the pure element for any added atoms. That with no reservoir has each cell at the potentials that favour it least, of those that the two crystals allow. A relaxation has settled once its forces are under 0.12 eV/Å and the next step promises under 0.03 eV, or once they are under 0.35 eV/Å and two steps have gained under 0.03 eV.", "check_against_measurements": {"summary": "This method failed its comparison with measurements on such contacts. Against 8 published barriers of cleanly laid or reacted contacts on bare 6H-SiC, it was 0.39 eV off (root mean square), and 0.18 eV too high on average. Seven more, on oxygen-covered 3C-SiC, were 0.71 eV too low. Over all 15, the difference between two contacts was 0.51 eV off, which is worse than the 0.41 eV of predicting none, and had the right sign in only 12 of 23 pairs that differ by 0.2 eV or more. Most compounds, and interface energies, are unchecked. The calculated gaps are 0.11 to 0.14 eV under the measured ones in Hara's thesis (Kyoto University). So these values are this method's, and aren't known to be a real contact's.", "properties": {}}, "notes": ["with one cell, the barrier is that of the arrangement found, and another search could give a different one", "every interface is clean and at 0 K; the search lets the outer 3 to 4 Å of each crystal mix, which for a reactive metal can take up most or all of the contact, as that may be only 11 Å thick", "the search is short and can miss the lowest arrangement, and the barriers have no image lowering or band bending", "the k-mesh is shifted to leave out the zone's centre, so states at a band's very edge aren't sampled; a negative barrier means that the Fermi level lies in the band, and its size is rough", "VASP supplied the band edges' small steps from the k-mesh to the true extrema, and the spin–orbit shift"], "electron_barrier_eV": 0.32, "hole_barrier_eV": 1.9, "hse06_band_gap_eV": 2.22, "interface_energy_J_per_m2": 1.59, "interface_energy_with_no_reservoir_J_per_m2": 1.89, "values_are": "means over the cells", "cells_without_a_result": 0, "barrier_standard_error_eV": 0.27, "barrier_standard_error_is": "from the 0.27 eV by which such a contact's cells usually scatter", "chemical_potentials_against_the_elements_eV": {"Si": -0.36, "C": -0.36, "Pd": -0.86}, "cells": [{"contact_face": "(10-10)", "contact_strains_percent": [6.4, -1.7], "area_angstrom2": 47.4, "formula": "C45Pd36Si68", "electron_barrier_eV": 0.32, "hole_barrier_eV": 1.9, "interface_energy_J_per_m2": 1.59, "k_mesh": [4, 4, 1], "largest_force_eV_per_angstrom": 0.078, "relaxation_settled": true, "thickest_mixed_layer_angstrom": 0.0, "contact_atoms": 54, "contact_atoms_over_3.6_angstrom_from_the_semiconductors": 42, "structure_from_the_learned_potential": {"lattice_angstrom": [[3.079, 6.157, 0.0], [-6.157, 3.079, 0.0], [-0.032, -3.26, 38.108]], "species": ["Pd", "Pd", "Si", "Pd", "Si", "Pd", "Pd", "Si", "Pd", "Si", "Pd", "Pd", "Si", "Si", "Si", "Si", "Si", "C", "C", "C", "C", "C", "Si", "Si", "Si", "Si", "Si", "C", "C", "C", "C", "C", "Si", "Si", "Si", "Si", "Si", "C", "C", "C", "C", "C", "Si", "Si", "Si", "Si", "Si", "C", "C", "C", "C", "C", "Si", "Si", "Si", "Si", "Si", "C", "C", "C", "C", "C", "Si", "Si", "Si", "Si", "Si", "C", "C", "C", "C", "C", "Si", "Si", "Si", "Si", "Si", "C", "C", "C", "C", "C", "Si", "Si", "Si", "Si", "Si", "C", "C", "C", "C", "C", "Si", "Si", "Si", "Si", "Si", "C", "C", "C", "C", "C", "Si", "Si", "Si", "Si", "Si", "Pd", "Pd", "Si", "Pd", "Si", "Pd", "Pd", "Si", "Pd", "Pd", "Si", "Pd", "Pd", "Pd", "Si", "Si", "Pd", "Pd", "Pd", "Pd", "Si", "Si", "Pd", "Pd", "Si", "Si", "Pd", "Pd", "Pd", "Pd", "Pd", "Pd", "Si", "Si", "Pd", "Pd", "Pd", "Pd", "Si", "Si", "Pd", "Pd"], "cartesian_positions_angstrom": [[-1.539, 8.301, -14.31], [-1.915, 3.186, -14.114], [-0.566, 6.028, -14.044], [-4.923, 5.021, -14.179], [-3.818, 7.211, -14.151], [1.861, 6.57, -14.091], [-2.427, 5.456, -12.495], [-3.916, 3.592, -12.447], [0.193, 4.316, -12.339], [-0.306, 1.821, -12.262], [-0.011, 7.494, -12.097], [-3.077, 8.174, -12.047], [-1.364, 4.648, -10.446], [-4.763, 4.574, -10.379], [1.532, 4.624, -10.358], [-1.554, 7.699, -10.32], [-1.585, 1.546, -10.281], [-4.606, 6.135, -9.301], [-1.551, 3.132, -9.296], [-1.524, 6.143, -9.268], [-4.631, 3.084, -9.233], [1.531, 6.153, -9.231], [-3.072, 6.14, -8.189], [-0.0, 3.087, -8.189], [-3.08, 3.108, -8.172], [-0.004, 6.161, -8.153], [-3.086, 9.233, -8.151], [-0.005, 1.55, -7.089], [-3.08, 7.682, -7.09], [-3.077, 1.556, -7.089], [0.002, 4.615, -7.086], [-3.078, 4.626, -7.078], [-1.54, 7.698, -5.992], [-4.62, 4.623, -5.989], [-1.541, 1.546, -5.989], [1.541, 4.614, -5.989], [-1.538, 4.619, -5.986], [-4.621, 3.081, -4.905], [1.538, 3.079, -4.9], [1.54, 6.159, -4.906], [-1.54, 3.081, -4.9], [-1.537, 6.159, -4.903], [0.0, 6.157, -3.81], [-3.079, 3.079, -3.81], [-3.079, 6.157, -3.81], [0.0, 0.0, -3.81], [0.0, 3.079, -3.81], [-3.079, 1.539, -2.721], [-3.079, 4.618, -2.721], [-3.079, 7.696, -2.721], [0.0, 1.539, -2.721], [0.0, 4.618, -2.721], [1.539, 4.618, -1.633], [-1.539, 1.539, -1.633], [-1.539, 4.618, -1.633], [-1.539, 7.696, -1.633], [-4.618, 4.618, -1.633], [1.539, 6.157, -0.544], [-1.539, 3.079, -0.544], [-1.539, 6.157, -0.544], [-4.618, 3.079, -0.544], [1.539, 3.079, -0.544], [-3.079, 6.157, 0.544], [0.0, 0.0, 0.544], [0.0, 3.079, 0.544], [0.0, 6.157, 0.544], [-3.079, 3.079, 0.544], [-3.079, 7.696, 1.633], [0.0, 1.539, 1.633], [0.0, 4.618, 1.633], [-3.079, 1.539, 1.633], [-3.079, 4.618, 1.633], [-1.539, 4.618, 2.721], [-1.539, 7.696, 2.721], [-4.618, 4.618, 2.721], [1.539, 4.618, 2.721], [-1.539, 1.539, 2.721], [-1.539, 6.157, 3.81], [-4.618, 3.079, 3.81], [1.539, 3.079, 3.81], [1.539, 6.157, 3.81], [-1.539, 3.079, 3.81], [-0.001, 3.072, 4.898], [-0.0, 6.158, 4.89], [-3.075, 3.077, 4.89], [-3.078, 6.158, 4.903], [-0.002, -0.002, 4.897], [-0.004, 4.62, 5.98], [-3.07, 1.541, 5.982], [-3.076, 4.608, 5.992], [-0.009, 1.527, 6.004], [-3.075, 7.705, 6.008], [1.519, 4.625, 7.073], [-1.532, 4.605, 7.071], [-4.615, 4.595, 7.072], [-1.51, 7.71, 7.074], [-1.555, 1.538, 7.093], [1.515, 3.07, 8.122], [-1.517, 6.17, 8.135], [-1.539, 3.072, 8.188], [1.512, 6.16, 8.211], [-4.588, 3.062, 8.21], [-3.089, 6.249, 9.131], [0.02, 2.917, 9.26], [-3.082, 9.196, 9.27], [-0.035, 6.03, 9.287], [-3.051, 3.26, 9.32], [-3.014, 5.006, 11.022], [0.092, 4.328, 11.083], [-3.582, 7.686, 11.148], [0.197, 1.385, 11.166], [-0.827, 6.53, 11.512], [-2.588, 2.331, 11.491], [-2.015, 7.992, 13.011], [-3.845, 3.961, 13.096], [-4.363, 6.381, 13.13], [1.193, 6.157, 13.015], [-0.623, 2.785, 13.03], [-1.539, 5.053, 13.311], [-2.551, 2.4, 14.442], [0.288, 1.032, 14.435], [-0.558, 6.444, 14.936], [2.357, 4.915, 14.894], [-3.36, 4.948, 15.441], [-0.09, 3.718, 15.288], [-1.688, 8.283, 16.236], [1.431, 6.758, 16.424], [-2.179, 3.276, 16.729], [0.765, 1.804, 16.734], [-1.129, 5.583, 17.093], [2.004, 4.014, 17.096], [-2.218, 7.182, 18.547], [0.848, 5.624, 18.539], [-3.449, 4.694, 18.542], [-0.375, 3.195, 18.524], [-3.004, 1.898, 18.548], [0.186, 0.314, 18.542], [-1.128, 5.568, 20.007], [1.993, 4.006, 19.975], [-2.151, 3.281, 20.351], [0.725, 1.811, 20.357], [-1.691, 8.285, 20.846], [1.423, 6.745, 20.658], [-3.388, 4.94, 21.635], [-0.042, 3.738, 21.841], [-0.583, 6.453, 22.158], [2.346, 4.884, 22.184], [-2.503, 2.416, 22.623], [0.263, 1.012, 22.66]]}, "structure_relaxed_in_r2scan": {"lattice_angstrom": [[3.079, 6.157, 0.0], [-6.157, 3.079, 0.0], [-0.003, -3.251, 38.141]], "species": ["Pd", "Pd", "Si", "Pd", "Si", "Pd", "Pd", "Si", "Pd", "Si", "Pd", "Pd", "Si", "Si", "Si", "Si", "Si", "C", "C", "C", "C", "C", "Si", "Si", "Si", "Si", "Si", "C", "C", "C", "C", "C", "Si", "Si", "Si", "Si", "Si", "C", "C", "C", "C", "C", "Si", "Si", "Si", "Si", "Si", "C", "C", "C", "C", "C", "Si", "Si", "Si", "Si", "Si", "C", "C", "C", "C", "C", "Si", "Si", "Si", "Si", "Si", "C", "C", "C", "C", "C", "Si", "Si", "Si", "Si", "Si", "C", "C", "C", "C", "C", "Si", "Si", "Si", "Si", "Si", "C", "C", "C", "C", "C", "Si", "Si", "Si", "Si", "Si", "C", "C", "C", "C", "C", "Si", "Si", "Si", "Si", "Si", "Pd", "Pd", "Si", "Pd", "Si", "Pd", "Pd", "Si", "Pd", "Pd", "Si", "Pd", "Pd", "Pd", "Si", "Si", "Pd", "Pd", "Pd", "Pd", "Si", "Si", "Pd", "Pd", "Si", "Si", "Pd", "Pd", "Pd", "Pd", "Pd", "Pd", "Si", "Si", "Pd", "Pd", "Pd", "Pd", "Si", "Si", "Pd", "Pd"], "cartesian_positions_angstrom": [[-1.561, 8.314, -14.331], [-1.941, 3.204, -14.177], [-0.608, 5.998, -14.028], [-4.966, 5.025, -14.22], [-3.829, 7.23, -14.184], [1.829, 6.594, -14.075], [-2.474, 5.377, -12.466], [-3.988, 3.576, -12.478], [0.197, 4.275, -12.356], [-0.28, 1.755, -12.223], [-0.034, 7.51, -12.114], [-3.086, 8.135, -12.062], [-1.339, 4.648, -10.433], [-4.694, 4.584, -10.359], [1.531, 4.624, -10.355], [-1.565, 7.7, -10.306], [-1.661, 1.54, -10.273], [-4.6, 6.136, -9.286], [-1.545, 3.122, -9.287], [-1.518, 6.142, -9.254], [-4.62, 3.091, -9.224], [1.534, 6.154, -9.221], [-3.064, 6.133, -8.184], [0.004, 3.078, -8.188], [-3.074, 3.11, -8.165], [-0.002, 6.163, -8.149], [-3.082, 9.235, -8.152], [-0.003, 1.548, -7.078], [-3.076, 7.684, -7.085], [-3.075, 1.556, -7.077], [0.006, 4.61, -7.08], [-3.072, 4.624, -7.064], [-1.538, 7.699, -5.992], [-4.618, 4.622, -5.987], [-1.539, 1.545, -5.986], [1.544, 4.612, -5.991], [-1.534, 4.618, -5.984], [-4.62, 3.08, -4.899], [1.539, 3.079, -4.895], [1.541, 6.156, -4.902], [-1.538, 3.08, -4.894], [-1.535, 6.159, -4.898], [0.0, 6.157, -3.81], [-3.079, 3.079, -3.81], [-3.079, 6.157, -3.81], [0.0, 0.0, -3.81], [0.0, 3.079, -3.81], [-3.079, 1.539, -2.721], [-3.079, 4.618, -2.721], [-3.079, 7.696, -2.721], [0.0, 1.539, -2.721], [0.0, 4.618, -2.721], [1.539, 4.618, -1.633], [-1.539, 1.539, -1.633], [-1.539, 4.618, -1.633], [-1.539, 7.696, -1.633], [-4.618, 4.618, -1.633], [1.539, 6.157, -0.544], [-1.539, 3.079, -0.544], [-1.539, 6.157, -0.544], [-4.618, 3.079, -0.544], [1.539, 3.079, -0.544], [-3.079, 6.157, 0.544], [0.0, 0.0, 0.544], [0.0, 3.079, 0.544], [0.0, 6.157, 0.544], [-3.079, 3.079, 0.544], [-3.079, 7.696, 1.633], [0.0, 1.539, 1.633], [0.0, 4.618, 1.633], [-3.079, 1.539, 1.633], [-3.079, 4.618, 1.633], [-1.539, 4.618, 2.721], [-1.539, 7.696, 2.721], [-4.618, 4.618, 2.721], [1.539, 4.618, 2.721], [-1.539, 1.539, 2.721], [-1.539, 6.157, 3.81], [-4.618, 3.079, 3.81], [1.539, 3.079, 3.81], [1.539, 6.157, 3.81], [-1.539, 3.079, 3.81], [-0.002, 3.072, 4.902], [-0.002, 6.158, 4.891], [-3.076, 3.075, 4.89], [-3.079, 6.157, 4.906], [-0.003, -0.002, 4.902], [-0.008, 4.621, 5.972], [-3.072, 1.54, 5.97], [-3.081, 4.603, 5.983], [-0.013, 1.528, 6.002], [-3.076, 7.702, 6.001], [1.516, 4.622, 7.067], [-1.539, 4.6, 7.067], [-4.618, 4.595, 7.074], [-1.508, 7.706, 7.072], [-1.566, 1.541, 7.098], [1.508, 3.072, 8.108], [-1.522, 6.163, 8.122], [-1.549, 3.073, 8.185], [1.506, 6.156, 8.197], [-4.582, 3.055, 8.204], [-3.099, 6.243, 9.116], [0.012, 2.922, 9.259], [-3.082, 9.214, 9.247], [-0.04, 5.991, 9.271], [-3.051, 3.28, 9.341], [-3.058, 5.065, 11.045], [0.135, 4.331, 11.092], [-3.568, 7.685, 11.15], [0.139, 1.349, 11.175], [-0.753, 6.557, 11.499], [-2.596, 2.401, 11.544], [-1.992, 8.026, 12.999], [-3.798, 4.024, 13.134], [-4.356, 6.443, 13.163], [1.204, 6.211, 13.067], [-0.621, 2.78, 13.031], [-1.5, 5.097, 13.287], [-2.568, 2.42, 14.467], [0.336, 1.054, 14.44], [-0.505, 6.41, 14.974], [2.367, 4.954, 14.905], [-3.33, 4.95, 15.475], [-0.122, 3.686, 15.274], [-1.708, 8.203, 16.228], [1.46, 6.806, 16.445], [-2.182, 3.28, 16.753], [0.794, 1.809, 16.749], [-1.069, 5.563, 17.112], [1.962, 4.06, 17.086], [-2.244, 7.13, 18.563], [0.881, 5.68, 18.549], [-3.439, 4.752, 18.549], [-0.386, 3.158, 18.535], [-3.04, 1.93, 18.563], [0.231, 0.296, 18.551], [-1.073, 5.536, 20.026], [1.942, 4.044, 19.997], [-2.153, 3.281, 20.362], [0.741, 1.809, 20.362], [-1.724, 8.206, 20.884], [1.444, 6.785, 20.661], [-3.387, 4.93, 21.622], [-0.052, 3.698, 21.9], [-0.541, 6.427, 22.151], [2.317, 4.887, 22.196], [-2.521, 2.427, 22.645], [0.292, 1.022, 22.679]]}}], "notes_on_the_results": {"notes": ["the search could add or remove atoms at the chemical potentials given, as if from a reservoir, and the interface energy includes what that gained; had the two crystals been their only source, with pure elements left over, the same cells would give 1.89 J/m², or less if those elements reacted in turn"]}, "run_times": ["structure search with the learned potential PET-MAD, 2 runs (114 to 149 atoms): 818 to 889 s each on 16 vCPUs (AMD EPYC).", "r²SCAN relaxation in our DFT code (149 atoms): 127 s on 16 vCPUs (Intel Xeon).", "r²SCAN single point in our DFT code (149 atoms): 271 s on 16 vCPUs (AMD EPYC)."]}